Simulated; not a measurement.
{"formula": "Na2LiBiBr6", "space_group": "R3", "property": "refractive index and optical absorption", "method": {"name": "r²SCAN+rVV10 by independent particles, moved to HSE06's gap, without excitons, local fields, phonons or spin–orbit coupling", "program": "dft", "known_error": "In our tests on 54 crystals with direct gaps over 1.2 eV, it missed the refractive index measured below the gap by 3% on average, while Abbe numbers were about a quarter too high, and absorption near the edge was often only half the measured."}, "notes": ["If p, d or f levels of Bi form a band edge, spin–orbit coupling mixes them, which can shrink the spread between polarisations.", "The onsets share the error of HSE06's gap. In our tests on 56 compounds of Tl, Pb or Bi, HSE06 without spin–orbit coupling missed the measured gap by 0.5 eV on average, and was usually too wide.", "Coordinates of k are in the reciprocal axes of the conventional cell.", "The remaining notes are on the crystal's structure and ground state.", "Without spin–orbit coupling, the gap in r²SCAN+rVV10 of a compound of Pb, Bi or Po can be far wider than the real one, as it is in PbTe and Bi₂Te₃.", "With spin–orbit coupling a gap in r²SCAN+rVV10 is usually too narrow, so it needn't be nearer the real one than the gap without."], "caution": "Some of these results are doubtful; see the notes after them.", "structure": {"cell": {"a": 7.072, "c": 20.725}, "sites": [["Na", "3a", 0, 0, 0], ["Na", "3a", 0, 0, 0.495], ["Li", "3a", 0, 0, 0.6681], ["Bi", "3a", 0, 0, 0.3181], ["Br", "9b", 0.0117, 0.3268, 0.5819], ["Br", "9b", 0.0015, 0.6459, 0.0707]], "relaxed_in": "r²SCAN+rVV10", "starting_structure": "a calculated one from the Alexandria database"}, "values": {"refractive_index_at_long_wavelengths": 1.96, "electronic_permittivity": 3.85, "refractive_index_at_589_nm": 2.04, "refractive_index_at_589_nm_by_polarisation": {"across c": 2.06, "along c": 2.01}, "birefringence_at_long_wavelengths": 0.037, "birefringence_at_589_nm": 0.044, "abbe_number": 16, "onset_of_direct_absorption_at_1_per_μm_eV": 4.34, "onset_above_band_gap_eV": 0.06, "onset_of_direct_absorption_at_10_per_μm_eV": 4.45, "direct_absorption_at_589_nm_per_μm": 0, "efficiency_of_an_ideal_solar_cell_0.5_μm_thick_by_direct_absorption_percent": 0.0}, "ground_state": {"method": "r²SCAN+rVV10", "program": "dft", "energy_above_hull_meV_per_atom": 15, "magnetic_order": "none"}, "notes_on_the_results": {"notes": ["Every transition is moved up by 0.46 eV, which makes the least direct gap 4.34 eV, as in HSE06. The band gap in HSE06 is 4.28 eV, and without phonons nothing is absorbed between the two.", "The transition across r²SCAN+rVV10's least direct gap, at the zone-boundary point k = (0, 0, 1.5), is allowed: its Kane energy 2|p|²/m is 1.03 eV, as a mean over polarisations (0.00 across c and 3.1 along c).", "Some polarisation reaches 1 per μm at 4.34 eV, and at 4.46 eV all of them do, a spread of 0.11 eV. By axis, it is first reached at 4.46 eV across c and 4.34 eV along c.", "Up to 11 eV, the mean ε₂, smoothed by 0.1 eV, has peaks of 8.2 at 4.8 eV, 8.9 at 5.5 eV and 5.2 at 9.7 eV.", "Spin–orbit coupling, which is left out, narrows the least direct gap by 0.99 eV, and may move the onsets by as much."]}, "run_times": {"this_property": ["HSE06 single point with band energies (10 atoms, 25 k-points, bands at 5 k-points): 19 s on 16 vCPUs (AMD EPYC).", "r²SCAN+rVV10 single point with independent-particle optics (10 atoms, 4×4×4 k-mesh, 92 bands, k·p interpolation between the k-points): 49 s on 4 vCPUs (Intel Xeon).", "r²SCAN+rVV10 single point with independent-particle optics (10 atoms, 4×4×4 k-mesh, 1 k-point for the optics, 26 empty bands): 53 s on 4 vCPUs (Intel Xeon).", "Together these used 12 vCPU-minutes."]}}